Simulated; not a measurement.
{"material": "amorphous SiO₂/largely crystalline HfO₂ with an oxide layer of 50% Po and 50% Ta", "family": "dipole layers between amorphous silica and largely crystalline hafnia", "design": {"dopant": "Po", "codopant": "Ta", "share": 50}, "added_cations_1e14_per_cm2": {"Po": 3.63, "Ta": 3.63}, "method": "Learned potentials made this structure. NEP89 quenched the two films, and PET-MAD relaxed them, and then, with every mass set to 25 u, melted the middle of the stack at 5000 K, held it at 3200 K for 4.5 ps, cooled it to 1400 K in 9 ps and then to 100 K, and relaxed it. r²SCAN at 500 eV (PAW, Γ point, dipole correction) then relaxed it for up to 12 steps, towards 0.12 eV/Å. Atoms tagged 0 stayed where the potentials put them, and those tagged 2 moved as one body. The undoped stacks' and crystalline oxides' values were calculated beforehand in the DFT code, with the same PAW files. A threshold shift is the vacuum step of a blank, which is the same stack with a layer of HfO₂, less this stack's.", "check_against_measurements": "This method missed its check: for six elements, differences between mean shifts were 0.32 V off, where 0.25 was allowed and predicting no change gives 0.44. That supports a large change's direction, and not its size. The other quantities are unchecked. No measured shift was compared for Po.", "limits": "There is no silicon channel, gate metal or fixed charge, and the layer was put at the interface by hand. The potentials have no explicit long-range electrostatics. PET-MAD's energies favour large dipoles more than r²SCAN's do, so it probably exaggerates differences between layers. The slab's free faces can set its gap. The melt's height is fixed by an assumed volume for each oxide, which the added thickness mostly repeats.", "note": "This is one small glass. Its step scatters from glass to glass by 0.6 to 1.2 V, depending on the layer, so only the mean of many is a prediction. A state's shares are as the DFT code divides it among the atoms, and another division would give other shares.", "zero_of_the_shifts": "The blank only adds HfO₂ to HfO₂, which should shift nothing, yet its vacuum step lies 0.26 ± 0.05 V from that of the stack with no layer, for an unknown cause. So the zero of these shifts is unsure by about that much, and those from the blank were mostly more negative than the measured ones.", "threshold_shift_of_all_cells_V": {"mean": -0.796, "standard_error": 0.076, "cells": 125, "mean_from_the_stack_with_no_layer": -0.512}, "r2SCAN": {"vacuum_step_hafnia_less_silica_eV": -0.63, "slab_gap_eV": 3.059, "highest_filled_state_shares": {"O": 0.95, "Si": 0.0, "Hf": 0.05, "Ta": 0.0, "Po": 0.0}, "lowest_empty_state_shares": {"O": 0.45, "Si": 0.02, "Hf": 0.0, "Ta": 0.07, "Po": 0.45}, "threshold_shift_V": -1.756, "largest_force_left_eV_per_angstrom": 0.057, "dopants": {"Po": {"effective_coordination_number": 3.91, "oxygen_bond_angstrom": 2.088, "share_of_its_oxygens_on_Si": 0.47, "share_of_its_oxygens_on_Hf": 0.41}, "Ta": {"effective_coordination_number": 4.36, "oxygen_bond_angstrom": 1.909, "share_of_its_oxygens_on_Si": 0.24, "share_of_its_oxygens_on_Hf": 0.41}}, "Si_O_Si_bridges": 40, "oxygens_on_one_Si": 16, "O_O_bonds": 0}, "structure_from_the_learned_potentials": {"cell_angstrom": [10.5, 10.5, 30.0], "elements": "O Si Si Si O O O Si O O O Si Si O Si O Si Si Si O Si O O Si O O O Si Si O O O O O Si O O Si O O Si O O O O Si O O Si O O O O Si O Si O O O Si Si O O Si O O O O O O O O Hf O O Hf O O O O Hf O O Hf Hf O Hf O O O Hf O Hf O O O O O Hf O Hf O O O Hf O O Hf O O Hf Hf O O Hf O O O O Hf Hf O O O O Hf O Hf O O Hf O O O Hf O O O Hf O Hf O O Hf O Ta O Po O Ta O O O Po O O O Ta O O Po O Ta O O O Po O O O", "tags": "11100011111001000110111001011001110001011000001100101011000001110010000121212211121221122211111221212111221211112122221122111122221211222222112111111111111111111111111111", "positions_angstrom": [[4.23, 5.934, 15.03], [4.318, 5.793, 13.448], [6.718, 6.96, 9.228], [1.159, 3.825, 6.101], [6.919, 7.622, 6.116], [6.469, 1.469, 6.338], [9.971, 4.38, 10.112], [8.312, 4.415, 10.433], [9.008, 7.314, 13.806], [5.744, 1.504, 10.11], [4.501, 9.411, 11.318], [8.874, 3.632, 6.426], [10.361, 4.846, 8.601], [1.662, 2.615, 14.11], [3.841, 4.795, 5.904], [1.033, 4.197, 7.687], [7.846, 0.888, 7.015], [7.348, 1.557, 9.908], [3.426, 10.087, 10.324], [4.77, 3.497, 5.505], [6.855, 6.251, 16.957], [10.366, 0.695, 10.645], [7.133, 7.779, 16.525], [8.081, 8.376, 7.0], [1.217, 0.791, 8.337], [7.786, 3.081, 9.68], [1.856, 8.238, 7.518], [5.412, 8.145, 11.814], [0.714, 10.322, 9.581], [8.982, 2.022, 6.719], [10.392, 9.069, 8.97], [4.441, 7.244, 12.74], [5.824, 7.383, 10.475], [8.033, 4.317, 11.994], [2.26, 1.358, 7.235], [3.602, 4.779, 7.504], [3.718, 9.927, 8.728], [9.396, 0.624, 11.964], [2.317, 4.683, 5.312], [7.935, 1.048, 11.338], [4.501, 2.224, 10.842], [7.567, 8.204, 8.56], [1.594, 2.268, 6.086], [10.159, 4.002, 5.474], [4.715, 6.122, 5.583], [6.066, 3.047, 6.388], [2.974, 5.069, 12.833], [4.699, 2.562, 12.392], [0.318, 7.854, 7.994], [0.245, 6.421, 8.767], [1.894, 9.592, 10.45], [8.157, 9.908, 6.459], [1.263, 0.623, 18.647], [4.162, 3.597, 8.446], [5.563, 2.937, 15.158], [8.203, 8.677, 13.38], [7.372, 3.883, 5.864], [3.384, 2.216, 8.047], [7.768, 0.681, 8.601], [3.17, 9.232, 7.352], [5.41, 7.195, 6.593], [4.115, 3.641, 10.062], [7.667, 5.743, 9.728], [1.937, 10.115, 17.536], [5.585, 6.609, 8.108], [2.811, 0.039, 6.458], [3.288, 1.171, 10.716], [9.612, 7.793, 6.873], [8.996, 4.578, 7.749], [4.389, 8.449, 6.661], [5.712, 3.369, 7.96], [3.106, 3.496, 16.146], [4.185, 0.038, 24.259], [9.401, 7.732, 19.07], [5.658, 0.039, 22.874], [2.516, 10.457, 20.471], [2.893, 8.796, 24.632], [8.178, 7.038, 22.68], [5.247, 5.945, 17.428], [9.049, 10.45, 18.718], [7.086, 3.098, 16.647], [8.181, 3.538, 22.681], [6.236, 3.593, 18.487], [4.186, 3.539, 24.262], [6.77, 5.292, 23.166], [1.474, 8.727, 20.957], [9.824, 5.169, 18.091], [5.653, 7.04, 22.872], [0.086, 1.788, 24.682], [0.086, 8.79, 24.685], [5.484, 2.011, 19.515], [9.379, 5.214, 20.191], [10.069, 3.507, 20.901], [6.746, 1.726, 21.058], [1.573, 5.084, 21.043], [2.932, 0.04, 22.674], [5.333, 8.788, 24.687], [6.235, 7.329, 19.417], [9.438, 3.538, 24.262], [4.875, 1.733, 17.436], [1.519, 5.293, 23.16], [1.424, 1.972, 21.106], [0.005, 4.547, 13.385], [7.775, 5.832, 18.294], [1.523, 1.791, 23.159], [0.402, 7.042, 22.869], [1.084, 6.175, 18.512], [6.773, 1.789, 23.167], [4.225, 9.599, 20.731], [0.542, 3.444, 19.092], [4.945, 8.807, 19.106], [7.958, 6.903, 20.366], [5.658, 3.54, 22.875], [6.738, 5.399, 21.011], [1.522, 8.791, 23.158], [0.407, 0.04, 22.869], [0.084, 5.29, 24.685], [5.331, 5.29, 24.688], [9.232, 1.861, 20.291], [2.761, 3.437, 20.348], [9.435, 7.04, 24.262], [8.184, 0.033, 22.682], [4.706, 3.705, 20.595], [8.339, 2.915, 14.902], [6.798, 8.49, 12.568], [7.887, 0.14, 20.442], [2.93, 3.541, 22.678], [9.44, 0.037, 24.261], [8.144, 5.292, 24.636], [8.146, 1.791, 24.637], [10.043, 1.706, 18.327], [2.89, 5.295, 24.631], [0.863, 9.053, 16.964], [3.548, 1.612, 19.767], [6.771, 8.789, 23.165], [2.926, 7.049, 22.676], [0.405, 3.542, 22.87], [2.894, 1.792, 24.631], [4.182, 7.041, 24.26], [5.334, 1.789, 24.688], [1.935, 6.901, 20.124], [1.292, 6.753, 14.679], [8.144, 8.789, 24.638], [5.368, 5.313, 19.472], [7.218, 5.035, 15.961], [4.001, 1.808, 15.897], [10.484, 4.372, 15.912], [9.334, 8.678, 17.301], [10.414, 1.53, 16.264], [6.357, 9.985, 15.943], [8.852, 3.274, 17.721], [2.659, 0.497, 16.377], [5.144, 9.262, 17.155], [6.571, 3.231, 13.23], [3.427, 4.476, 18.68], [2.898, 9.326, 18.602], [5.702, 5.038, 13.045], [10.212, 2.688, 14.862], [9.905, 1.662, 13.098], [7.756, 9.534, 14.678], [3.192, 5.436, 16.77], [9.231, 9.609, 12.514], [10.207, 6.062, 14.725], [5.057, 0.37, 14.935], [3.819, 6.891, 19.663], [7.467, 8.79, 21.061], [1.592, 3.68, 12.431], [7.231, 0.942, 16.658], [6.248, 0.04, 19.256], [9.713, 6.641, 16.548]]}, "structure_after_r2SCAN": {"cell_angstrom": [10.5, 10.5, 30.0], "elements": "O Si Si Si O O O Si O O O Si Si O Si O Si Si Si O Si O O Si O O O Si Si O O O O O Si O O Si O O Si O O O O Si O O Si O O O O Si O Si O O O Si Si O O Si O O O O O O O O Hf O O Hf O O O O Hf O O Hf Hf O Hf O O O Hf O Hf O O O O O Hf O Hf O O O Hf O O Hf O O Hf Hf O O Hf O O O O Hf Hf O O O O Hf O Hf O O Hf O O O Hf O O O Hf O Hf O O Hf O Ta O Po O Ta O O O Po O O O Ta O O Po O Ta O O O Po O O O", "tags": "11100011111001000110111001011001110001011000001100101011000001110010000121212211121221122211111221212111221211112122221122111122221211222222112111111111111111111111111111", "positions_angstrom": [[4.244, 6.163, 14.991], [4.338, 6.014, 13.419], [6.709, 6.978, 9.229], [1.159, 3.825, 6.101], [6.919, 7.622, 6.116], [6.469, 1.469, 6.338], [9.967, 4.395, 10.115], [8.298, 4.43, 10.402], [8.98, 7.602, 13.859], [5.736, 1.59, 10.146], [4.56, 9.549, 11.263], [8.874, 3.632, 6.426], [10.361, 4.846, 8.601], [1.591, 2.919, 14.023], [3.841, 4.795, 5.904], [1.033, 4.197, 7.687], [7.846, 0.888, 7.015], [7.332, 1.599, 9.884], [3.417, 10.155, 10.31], [4.77, 3.497, 5.505], [6.798, 6.683, 16.923], [10.382, 0.769, 10.617], [7.12, 8.223, 16.536], [8.081, 8.376, 7.0], [1.217, 0.791, 8.337], [7.798, 3.107, 9.614], [1.856, 8.238, 7.518], [5.473, 8.299, 11.77], [0.705, 10.338, 9.583], [8.982, 2.022, 6.719], [10.392, 9.069, 8.97], [4.514, 7.481, 12.762], [5.83, 7.434, 10.474], [7.982, 4.311, 11.947], [2.26, 1.358, 7.235], [3.602, 4.779, 7.504], [3.718, 9.927, 8.728], [9.415, 0.802, 11.937], [2.317, 4.683, 5.312], [7.938, 1.126, 11.31], [4.466, 2.288, 10.863], [7.567, 8.204, 8.56], [1.594, 2.268, 6.086], [10.159, 4.002, 5.474], [4.715, 6.122, 5.583], [6.066, 3.047, 6.388], [2.98, 5.354, 12.76], [4.621, 2.685, 12.397], [0.318, 7.854, 7.994], [0.245, 6.421, 8.767], [1.896, 9.626, 10.455], [8.157, 9.908, 6.459], [1.187, 1.067, 18.554], [4.162, 3.597, 8.446], [5.506, 3.333, 15.152], [8.197, 8.946, 13.376], [7.372, 3.883, 5.864], [3.384, 2.216, 8.047], [7.768, 0.681, 8.601], [3.17, 9.232, 7.352], [5.41, 7.195, 6.593], [4.081, 3.688, 10.051], [7.666, 5.767, 9.715], [1.856, 10.534, 17.455], [5.585, 6.609, 8.108], [2.811, 0.039, 6.458], [3.261, 1.233, 10.693], [9.612, 7.793, 6.873], [8.996, 4.578, 7.749], [4.389, 8.449, 6.661], [5.712, 3.369, 7.96], [2.994, 3.892, 16.069], [4.072, 0.475, 24.193], [9.365, 8.089, 19.043], [5.545, 0.476, 22.808], [2.436, 10.883, 20.415], [2.78, 9.233, 24.566], [8.065, 7.474, 22.614], [5.183, 6.409, 17.363], [8.972, 10.822, 18.625], [7.043, 3.567, 16.595], [8.068, 3.975, 22.615], [6.147, 3.986, 18.392], [4.073, 3.976, 24.196], [6.657, 5.728, 23.1], [1.376, 9.171, 20.885], [9.768, 5.596, 18.137], [5.54, 7.477, 22.806], [-0.026, 2.225, 24.616], [-0.027, 9.227, 24.619], [5.375, 2.444, 19.467], [9.292, 5.628, 20.172], [9.962, 3.898, 20.866], [6.644, 2.151, 20.99], [1.49, 5.528, 20.979], [2.819, 0.477, 22.608], [5.22, 9.224, 24.622], [6.165, 7.781, 19.358], [9.325, 3.975, 24.197], [4.699, 2.105, 17.421], [1.406, 5.73, 23.094], [1.28, 2.444, 21.033], [-0.02, 4.933, 13.243], [7.678, 6.231, 18.272], [1.41, 2.228, 23.093], [0.289, 7.479, 22.804], [1.051, 6.582, 18.472], [6.66, 2.226, 23.102], [4.145, 10.031, 20.656], [0.423, 3.875, 19.022], [4.867, 9.243, 19.03], [7.86, 7.341, 20.343], [5.545, 3.977, 22.809], [6.639, 5.84, 20.945], [1.409, 9.228, 23.092], [0.294, 0.477, 22.803], [-0.029, 5.727, 24.619], [5.218, 5.727, 24.622], [9.109, 2.286, 20.174], [2.668, 3.887, 20.286], [9.322, 7.476, 24.196], [8.071, 0.47, 22.616], [4.618, 4.158, 20.515], [8.256, 3.31, 14.767], [6.88, 8.692, 12.453], [7.787, 0.57, 20.371], [2.817, 3.978, 22.612], [9.327, 0.474, 24.195], [8.031, 5.728, 24.57], [8.034, 2.228, 24.571], [9.954, 2.116, 18.255], [2.777, 5.732, 24.565], [0.778, 9.468, 16.904], [3.449, 2.054, 19.768], [6.658, 9.226, 23.099], [2.813, 7.486, 22.61], [0.292, 3.978, 22.804], [2.781, 2.229, 24.565], [4.07, 7.478, 24.194], [5.221, 2.226, 24.622], [1.871, 7.342, 20.095], [1.347, 6.999, 14.754], [8.031, 9.226, 24.572], [5.297, 5.754, 19.391], [7.162, 5.478, 15.905], [3.908, 2.206, 15.846], [10.453, 4.648, 15.778], [9.283, 9.037, 17.291], [10.261, 1.852, 16.174], [6.282, 10.402, 15.881], [8.797, 3.7, 17.629], [2.551, 0.892, 16.264], [5.056, 9.676, 17.063], [6.492, 3.396, 13.224], [3.366, 4.883, 18.579], [2.829, 9.768, 18.522], [5.685, 5.209, 12.972], [10.131, 2.987, 14.759], [9.857, 1.919, 13.018], [7.644, 9.873, 14.587], [3.131, 5.822, 16.698], [9.307, 9.819, 12.566], [10.228, 6.362, 14.727], [5.006, 0.8, 14.856], [3.738, 7.312, 19.588], [7.382, 9.232, 20.992], [1.563, 4.02, 12.384], [7.151, 1.371, 16.584], [6.168, 0.474, 19.178], [9.674, 6.97, 16.524]]}, "run_times": ["melt and quench of 2 cells with the learned potential PET-MAD, 64 runs (170 atoms): 2,126 to 9,686 s each on 4 vCPUs (AMD EPYC, Intel Xeon).", "r²SCAN relaxation, 126 runs (170 atoms): 477 to 2,727 s each on 16 vCPUs (AMD EPYC, Intel Xeon).", "HSE06 single point, 4 runs (170 atoms): 732 to 1,342 s each on 16 vCPUs (AMD EPYC, Intel Xeon)."]}